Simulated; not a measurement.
{"formula": "CuAlTe2", "space_group": "I-42d", "property": "the gap and the moments in HISS, a hybrid with two range separations", "method": {"name": "a middle-range hybrid, starting from the crystal as relaxed in r²SCAN+rVV10", "program": "dft", "run_in": "HISS", "in_general": "HISS has exact exchange only at middle range (Lucero et al., 2012). Spin–orbit coupling and zero-point motion are left out. Allowing for those, in our tests it usually beat HSE06 in main-group semiconductors above 1.5 eV (tetrahedral ones mostly within 0.3), copper and silver halides, and wide-gap ionic crystals, though there it stays too narrow. Narrower gaps were too wide, and transition-metal oxides' by up to 3 eV. The DFT code gives the levels and the moments, and our own scripts find the band edges among them.", "caveats": ["Spin–orbit coupling, which is left out, may narrow this gap. In our tests on 257 tellurides, pooled over methods from PBE and r²SCAN to hybrids and G₀W₀, it took 0.2 eV off the gap in the median, and up to 0.6.", "The authors of HISS fitted its three parameters partly to the band gaps of a small set of solids, and this crystal may have been among them."]}, "notes": ["The DFT code calculated the crystal as relaxed in r²SCAN+rVV10, with no atom moved, in HISS, which has exact exchange only at middle range, on PBE: at most 36%, where two electrons are 0.8 Å apart, and none where they meet or are far apart."], "structure": {"cell": {"a": 6.014, "c": 11.955}, "sites": [["Cu", "4a", 0, 0, 0], ["Al", "4b", 0, 0, 0.5], ["Te", "8d", 0.2408, 0.25, 0.125]], "relaxed_in": "r²SCAN+rVV10", "starting_structure": "a calculated one from the Materials Project"}, "values": {"band_gap_by_HISS_in_eV": 2.56, "excess_of_the_least_direct_gap_over_the_band_gap_by_HISS_in_eV": 0.01}, "notes_on_the_results": {"notes": ["Band gap (HISS): 2.56 eV, indirect, from Γ to a point near k = (0.06, 0, 1). The least direct gap is 2.58 eV, at Γ. Spin–orbit coupling, which is left out, may narrow this gap. In our tests on 257 tellurides, pooled over methods from PBE and r²SCAN to hybrids and G₀W₀, it took 0.2 eV off the gap in the median, and up to 0.6. r²SCAN+rVV10's own gap is 1.70 eV, and direct. Here k is in the reciprocal axes of the conventional cell."]}, "run_times": {"this_calculation": ["HISS single point with band energies (8 atoms, 75 k-points, bands at 4 k-points): 64 s on 16 vCPUs (AMD EPYC)."]}}